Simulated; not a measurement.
{"formula": "MnNb2Te4", "space_group": "C2/m", "property": "magnetic moments under pressure", "method": {"name": "r²SCAN, from cells of slightly less and more volume with the shape and atoms relaxed, at 0 K", "program": "dft", "known_error": "In our tests of r²SCAN on three strongly magnetic metals, the net moment's fall with pressure was within 12% of the measured one in two of them, but three times too small in YFe₂, and in 29 crystals whose d ln m/d ln V was 1 or more, another meta-GGA found no magnetic order in half, and typically differed by a factor of two in the rest."}, "notes": ["The values leave out spin–orbit coupling.", "The remaining notes are on the crystal's structure and ground state.", "r²SCAN can give a metal moments that are too large, or that the real one lacks, and can choose the wrong order."], "structure": {"cell": {"a": 15.19, "b": 3.771, "c": 6.789, "beta": 115.93}, "sites": [["Mn", "2a", 0, 0, 0], ["Nb", "4i", 0.2546, 0, 0.3259], ["Te", "4i", 0.1034, 0, 0.4511], ["Te", "4i", 0.3573, 0, 0.0227]], "relaxed_in": "r²SCAN", "starting_structure": "a calculated one from the Alexandria database"}, "values": {"log_moment_slope_with_log_volume": 0.2, "hydrostatic_bulk_modulus_GPa": 59.0}, "ground_state": {"method": "r²SCAN", "program": "dft", "energy_above_hull_meV_per_atom": 21, "magnetic_order": "antiferromagnetic"}, "notes_on_the_results": {"notes": ["With 2% less and more volume (steps of 0.02 in ln V), and the shape and atoms relaxed, in the same magnetic order, the pressure changes by +1.24 and −1.12 GPa, which is a bulk modulus of 59.0 GPa. Each 1% of volume changes a by 0.43%, b by 0.32% and c by 0.25%, and the angles too.", "The integral of the spin density's size, which is 0.70 μB per atom, changes by −0.43% when squeezed and by +0.39% when stretched, so d ln m/d ln V is 0.20."]}, "run_times": {"this_property": ["r²SCAN relaxation in a fixed cell, 9 runs (14 atoms, 300 k-points, spin-polarised): from 44 s (3 steps) to 96 s (5 steps) on 16 vCPUs (AMD EPYC), summing to 9.4 min."]}}